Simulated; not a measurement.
{"material": "amorphous Sr₀.₆La₀.₄O₀.₈₇N₀.₂₂ on GaN", "family": "amorphous insulators on GaN and silicon carbide", "design": {"channel": "GaN", "host": "Sr", "guest": "La", "share": 0.4, "nitrogen": 0.2}, "what": "one periodic stack of amorphous Sr₀.₆La₀.₄O₀.₈₇N₀.₂₂ and GaN(0001), with two interfaces", "formula": "Ga120La20Sr30H18N132O51", "method": "Quenched from the melt with the learned potential PET-MAD, and partly relaxed in r²SCAN with the channel's inner planes held. The barriers use this stack's line-up, HSE06 edges for the channel, and dielectric-dependent PBE0 edges for the vibrating glass. The channel is two mirrored halves, whose backs are capped with hydrogen and face each other across a gap.", "check_against_measurements": {"summary": "Barriers for holes were compared with 18 photoemission values from three groups, mostly of simple oxides on GaN. A change of insulator within one group's values was 0.63 eV off, against 1.03 eV for predicting no change, but among the metal oxides alone it was hardly better than predicting no change. Barriers for electrons failed the same check (1.6 eV off, no better than no change), and oxynitrides, the interface's own dipole and the other properties are unchecked.", "properties": {"barrier for holes": {"bar": "missed, with an error in a change of 0.63 eV, where 0.5 was allowed and predicting no change gives 1.03", "least_change_taken_as_resolved": "0.65 eV"}}, "failed": {"barrier for electrons": "an error in a change of 1.63 eV, against a bar of 0.50 and 1.60 for predicting no change"}}, "known_limit": "Against 12 measured cases on GaN and SiC, ten of this method's conduction edges were within about 0.8 eV, as often high as low. MgO's was about 3 eV too low, and that of an oxide of Al and Ti 1.5 eV too high. So a change in the barrier for electrons between insulators was no better than predicting none.", "caveats": ["By our own rule, a cell is partly crystallised if its cations' strongest Bragg peak is over half a perfect crystal's. Glassy ones have 0.15 to 0.4 of it, and some lie between.", "The hybrid's gaps of these glasses can miss those of real films by about 2 eV either way. Silica's is 9.9 eV against a measured 8.9 (Afanas'ev and Stesmans, 2000), and MgO's barriers on GaN are 2.3 eV for holes and 0.1 for electrons, against a measured 1.2 and 2.8 (Supardan and colleagues, 2019)."], "quench_ps": 13.8, "partly_crystallised": false, "strongest_bragg_peak_of_the_cations": 0.258, "barriers_ev": {"electrons": 0.466, "holes": -1.188}, "r2scan_gap_at_one_k_point_ev": 0.709, "largest_force_left_ev_angstrom": 0.346, "structure_from_learned_potential": {"lattice_angstrom": [[9.567, 5.524, 0.0], [-9.567, 5.524, 0.0], [0.0, 0.0, 53.108]], "sites_fractional": [["Ga", 0.9981, 0.4931, 0.5217], ["Ga", 0.1865, 0.8323, 0.5298], ["Ga", 0.9951, 0.9985, 0.53], ["Ga", 0.1637, 0.3342, 0.5304], ["Ga", 0.3517, 0.6612, 0.5273], ["Ga", 0.3325, 0.1736, 0.5297], ["Ga", 0.4985, 0.5238, 0.5266], ["Ga", 0.6435, 0.8275, 0.5292], ["Ga", 0.5197, 0.0001, 0.5266], ["Ga", 0.6554, 0.3262, 0.5287], ["Ga", 0.8297, 0.6692, 0.5302], ["Ga", 0.8014, 0.1376, 0.5309], ["N", 0.1723, 0.659, 0.5174], ["N", 0.3449, 0.0075, 0.5183], ["N", 0.1622, 0.1652, 0.5176], ["N", 0.3214, 0.4888, 0.5136], ["N", 0.4905, 0.8299, 0.5125], ["N", 0.4975, 0.3447, 0.5176], ["N", 0.6748, 0.6744, 0.5149], ["N", 0.8285, 0.9908, 0.5165], ["N", 0.6674, 0.1747, 0.5138], ["N", 0.8311, 0.4995, 0.5184], ["N", 0.0097, 0.8322, 0.5196], ["N", 0.9864, 0.318, 0.5188], ["Ga", 0.17, 0.668, 0.4791], ["Ga", 0.336, 0.0021, 0.4803], ["Ga", 0.166, 0.1665, 0.4803], ["Ga", 0.3316, 0.4983, 0.4782], ["Ga", 0.4999, 0.8332, 0.4774], ["Ga", 0.4991, 0.335, 0.4801], ["Ga", 0.6681, 0.6684, 0.4791], ["Ga", 0.8326, 0.9984, 0.4801], ["Ga", 0.6676, 0.1679, 0.4784], ["Ga", 0.8305, 0.5, 0.4794], ["Ga", 0.0012, 0.8337, 0.4809], ["Ga", 0.9982, 0.3278, 0.4798], ["N", 0.0, 0.5, 0.4674], ["N", 0.1667, 0.8333, 0.4674], ["N", 0.0, 0.0, 0.4674], ["N", 0.1667, 0.3333, 0.4674], ["N", 0.3333, 0.6667, 0.4674], ["N", 0.3333, 0.1667, 0.4674], ["N", 0.5, 0.5, 0.4674], ["N", 0.6667, 0.8333, 0.4674], ["N", 0.5, 0.0, 0.4674], ["N", 0.6667, 0.3333, 0.4674], ["N", 0.8333, 0.6667, 0.4674], ["N", 0.8333, 0.1667, 0.4674], ["Ga", 0.0, 0.5, 0.4305], ["Ga", 0.1667, 0.8333, 0.4305], ["Ga", 0.0, 0.0, 0.4305], ["Ga", 0.1667, 0.3333, 0.4305], ["Ga", 0.3333, 0.6667, 0.4305], ["Ga", 0.3333, 0.1667, 0.4305], ["Ga", 0.5, 0.5, 0.4305], ["Ga", 0.6667, 0.8333, 0.4305], ["Ga", 0.5, 0.0, 0.4305], ["Ga", 0.6667, 0.3333, 0.4305], ["Ga", 0.8333, 0.6667, 0.4305], ["Ga", 0.8333, 0.1667, 0.4305], ["N", 0.1667, 0.6667, 0.4185], ["N", 0.3333, 1.0, 0.4185], ["N", 0.1667, 0.1667, 0.4185], ["N", 0.3333, 0.5, 0.4185], ["N", 0.5, 0.8333, 0.4185], ["N", 0.5, 0.3333, 0.4185], ["N", 0.6667, 0.6667, 0.4185], ["N", 0.8333, 1.0, 0.4185], ["N", 0.6667, 0.1667, 0.4185], ["N", 0.8333, 0.5, 0.4185], ["N", 0.0, 0.8333, 0.4185], ["N", 1.0, 0.3333, 0.4185], ["Ga", 0.1667, 0.6667, 0.3816], ["Ga", 0.3333, 1.0, 0.3816], ["Ga", 0.1667, 0.1667, 0.3816], ["Ga", 0.3333, 0.5, 0.3816], ["Ga", 0.5, 0.8333, 0.3816], ["Ga", 0.5, 0.3333, 0.3816], ["Ga", 0.6667, 0.6667, 0.3816], ["Ga", 0.8333, 1.0, 0.3816], ["Ga", 0.6667, 0.1667, 0.3816], ["Ga", 0.8333, 0.5, 0.3816], ["Ga", 0.0, 0.8333, 0.3816], ["Ga", 1.0, 0.3333, 0.3816], ["N", 0.0, 0.5, 0.3696], ["N", 0.1667, 0.8333, 0.3696], ["N", 0.0, 0.0, 0.3696], ["N", 0.1667, 0.3333, 0.3696], ["N", 0.3333, 0.6667, 0.3696], ["N", 0.3333, 0.1667, 0.3696], ["N", 0.5, 0.5, 0.3696], ["N", 0.6667, 0.8333, 0.3696], ["N", 0.5, 0.0, 0.3696], ["N", 0.6667, 0.3333, 0.3696], ["N", 0.8333, 0.6667, 0.3696], ["N", 0.8333, 0.1667, 0.3696], ["Ga", 0.0, 0.5, 0.3327], ["Ga", 0.1667, 0.8333, 0.3327], ["Ga", 0.0, 0.0, 0.3327], ["Ga", 0.1667, 0.3333, 0.3327], ["Ga", 0.3333, 0.6667, 0.3327], ["Ga", 0.3333, 0.1667, 0.3327], ["Ga", 0.5, 0.5, 0.3327], ["Ga", 0.6667, 0.8333, 0.3327], ["Ga", 0.5, 0.0, 0.3327], ["Ga", 0.6667, 0.3333, 0.3327], ["Ga", 0.8333, 0.6667, 0.3327], ["Ga", 0.8333, 0.1667, 0.3327], ["N", 0.1667, 0.6667, 0.3206], ["N", 0.3333, 1.0, 0.3206], ["N", 0.1667, 0.1667, 0.3206], ["N", 0.3333, 0.5, 0.3206], ["N", 0.5, 0.8333, 0.3206], ["N", 0.5, 0.3333, 0.3206], ["N", 0.6667, 0.6667, 0.3206], ["N", 0.8333, 1.0, 0.3206], ["N", 0.6667, 0.1667, 0.3206], ["N", 0.8333, 0.5, 0.3206], ["N", 0.0, 0.8333, 0.3206], ["N", 1.0, 0.3333, 0.3206], ["H", 0.3333, 1.0, 0.3014], ["H", 0.1667, 0.1667, 0.3014], ["H", 0.3333, 0.5, 0.3014], ["H", 0.5, 0.8333, 0.3014], ["H", 0.6667, 0.6667, 0.3014], ["H", 0.6667, 0.1667, 0.3014], ["H", 0.8333, 0.5, 0.3014], ["H", 0.0, 0.8333, 0.3014], ["H", 1.0, 0.3333, 0.3014], ["Ga", 0.0054, 0.49, 0.9995], ["Ga", 0.1659, 0.8247, 0.0], ["Ga", 0.0171, 0.0073, 0.9985], ["Ga", 0.1888, 0.3414, 0.999], ["Ga", 0.3331, 0.6649, 0.0111], ["Ga", 0.3459, 0.1606, 0.9978], ["Ga", 0.4765, 0.4947, 0.9991], ["Ga", 0.6713, 0.8487, 0.9999], ["Ga", 0.5183, 0.9978, 0.0014], ["Ga", 0.6758, 0.3422, 0.9972], ["Ga", 0.8293, 0.6747, 0.9982], ["Ga", 0.8222, 0.1444, 0.9992], ["N", 0.1635, 0.6603, 0.0135], ["N", 0.3407, 0.9915, 0.0109], ["N", 0.1832, 0.1699, 0.0112], ["N", 0.3304, 0.5004, 0.0173], ["N", 0.5011, 0.83, 0.0147], ["N", 0.5058, 0.338, 0.0098], ["N", 0.6561, 0.6671, 0.0093], ["N", 0.8479, 0.9972, 0.0132], ["N", 0.6723, 0.1757, 0.012], ["N", 0.8413, 0.5074, 0.0098], ["N", 0.0031, 0.834, 0.0112], ["N", 0.0016, 0.3189, 0.0095], ["Ga", 0.1631, 0.6661, 0.0505], ["Ga", 0.334, 0.9994, 0.0484], ["Ga", 0.1686, 0.1666, 0.0482], ["Ga", 0.3332, 0.4973, 0.0523], ["Ga", 0.5026, 0.8354, 0.0513], ["Ga", 0.5008, 0.3335, 0.0478], ["Ga", 0.6648, 0.6664, 0.0478], ["Ga", 0.8364, 0.0003, 0.0493], ["Ga", 0.6683, 0.1696, 0.049], ["Ga", 0.834, 0.5011, 0.0478], ["Ga", 0.9996, 0.834, 0.0483], ["Ga", 0.0006, 0.3306, 0.0478], ["N", 0.0, 0.5, 0.061], ["N", 0.1667, 0.8333, 0.061], ["N", 0.0, 0.0, 0.061], ["N", 0.1667, 0.3333, 0.061], ["N", 0.3333, 0.6667, 0.061], ["N", 0.3333, 0.1667, 0.061], ["N", 0.5, 0.5, 0.061], ["N", 0.6667, 0.8333, 0.061], ["N", 0.5, 0.0, 0.061], ["N", 0.6667, 0.3333, 0.061], ["N", 0.8333, 0.6667, 0.061], ["N", 0.8333, 0.1667, 0.061], ["Ga", 0.0, 0.5, 0.0978], ["Ga", 0.1667, 0.8333, 0.0978], ["Ga", 0.0, 0.0, 0.0978], ["Ga", 0.1667, 0.3333, 0.0978], ["Ga", 0.3333, 0.6667, 0.0978], ["Ga", 0.3333, 0.1667, 0.0978], ["Ga", 0.5, 0.5, 0.0978], ["Ga", 0.6667, 0.8333, 0.0978], ["Ga", 0.5, 0.0, 0.0978], ["Ga", 0.6667, 0.3333, 0.0978], ["Ga", 0.8333, 0.6667, 0.0978], ["Ga", 0.8333, 0.1667, 0.0978], ["N", 0.1667, 0.6667, 0.1099], ["N", 0.3333, 1.0, 0.1099], ["N", 0.1667, 0.1667, 0.1099], ["N", 0.3333, 0.5, 0.1099], ["N", 0.5, 0.8333, 0.1099], ["N", 0.5, 0.3333, 0.1099], ["N", 0.6667, 0.6667, 0.1099], ["N", 0.8333, 1.0, 0.1099], ["N", 0.6667, 0.1667, 0.1099], ["N", 0.8333, 0.5, 0.1099], ["N", 0.0, 0.8333, 0.1099], ["N", 1.0, 0.3333, 0.1099], ["Ga", 0.1667, 0.6667, 0.1467], ["Ga", 0.3333, 1.0, 0.1467], ["Ga", 0.1667, 0.1667, 0.1467], ["Ga", 0.3333, 0.5, 0.1467], ["Ga", 0.5, 0.8333, 0.1467], ["Ga", 0.5, 0.3333, 0.1467], ["Ga", 0.6667, 0.6667, 0.1467], ["Ga", 0.8333, 1.0, 0.1467], ["Ga", 0.6667, 0.1667, 0.1467], ["Ga", 0.8333, 0.5, 0.1467], ["Ga", 0.0, 0.8333, 0.1467], ["Ga", 1.0, 0.3333, 0.1467], ["N", 0.0, 0.5, 0.1588], ["N", 0.1667, 0.8333, 0.1588], ["N", 0.0, 0.0, 0.1588], ["N", 0.1667, 0.3333, 0.1588], ["N", 0.3333, 0.6667, 0.1588], ["N", 0.3333, 0.1667, 0.1588], ["N", 0.5, 0.5, 0.1588], ["N", 0.6667, 0.8333, 0.1588], ["N", 0.5, 0.0, 0.1588], ["N", 0.6667, 0.3333, 0.1588], ["N", 0.8333, 0.6667, 0.1588], ["N", 0.8333, 0.1667, 0.1588], ["Ga", 0.0, 0.5, 0.1956], ["Ga", 0.1667, 0.8333, 0.1956], ["Ga", 0.0, 0.0, 0.1956], ["Ga", 0.1667, 0.3333, 0.1956], ["Ga", 0.3333, 0.6667, 0.1956], ["Ga", 0.3333, 0.1667, 0.1956], ["Ga", 0.5, 0.5, 0.1956], ["Ga", 0.6667, 0.8333, 0.1956], ["Ga", 0.5, 0.0, 0.1956], ["Ga", 0.6667, 0.3333, 0.1956], ["Ga", 0.8333, 0.6667, 0.1956], ["Ga", 0.8333, 0.1667, 0.1956], ["N", 0.1667, 0.6667, 0.2077], ["N", 0.3333, 1.0, 0.2077], ["N", 0.1667, 0.1667, 0.2077], ["N", 0.3333, 0.5, 0.2077], ["N", 0.5, 0.8333, 0.2077], ["N", 0.5, 0.3333, 0.2077], ["N", 0.6667, 0.6667, 0.2077], ["N", 0.8333, 1.0, 0.2077], ["N", 0.6667, 0.1667, 0.2077], ["N", 0.8333, 0.5, 0.2077], ["N", 0.0, 0.8333, 0.2077], ["N", 1.0, 0.3333, 0.2077], ["H", 0.3333, 1.0, 0.2269], ["H", 0.1667, 0.1667, 0.2269], ["H", 0.3333, 0.5, 0.2269], ["H", 0.5, 0.8333, 0.2269], ["H", 0.6667, 0.6667, 0.2269], ["H", 0.6667, 0.1667, 0.2269], ["H", 0.8333, 0.5, 0.2269], ["H", 0.0, 0.8333, 0.2269], ["H", 1.0, 0.3333, 0.2269], ["O", 0.4211, 0.7453, 0.74], ["O", 0.1497, 0.9174, 0.7703], ["O", 0.6277, 0.2944, 0.5629], ["Sr", 0.2655, 0.6459, 0.9466], ["Sr", 0.265, 0.4622, 0.6443], ["O", 0.4543, 0.1301, 0.7177], ["O", 0.8662, 0.4316, 0.8803], ["La", 0.5002, 0.2736, 0.6399], ["N", 0.8083, 0.1694, 0.7136], ["O", 0.1349, 0.0258, 0.835], ["O", 0.0431, 0.0327, 0.9636], ["O", 0.1992, 0.6506, 0.7841], ["Sr", 0.7363, 0.6344, 0.6448], ["O", 0.3625, 0.3544, 0.6161], ["O", 0.3828, 0.135, 0.9639], ["O", 0.0999, 0.4281, 0.7319], ["Sr", 0.3118, 0.5179, 0.7645], ["N", 0.6014, 0.4049, 0.6761], ["O", 0.8061, 0.6569, 0.5655], ["Sr", 0.7169, 0.7762, 0.7819], ["O", 0.1488, 0.783, 0.9658], ["Sr", 0.3819, 0.1003, 0.8294], ["La", 0.6782, 0.0795, 0.8043], ["O", 0.1483, 0.2898, 0.7825], ["O", 0.4395, 0.395, 0.7421], ["Sr", 0.2653, 0.177, 0.7658], ["La", 0.9476, 0.2266, 0.7595], ["O", 0.3813, 0.8914, 0.9264], ["O", 0.1828, 0.3734, 0.5645], ["La", 0.9156, 0.5743, 0.9456], ["La", 0.3399, 0.8725, 0.7681], ["Sr", 0.011, 0.8946, 0.7338], ["Sr", 0.0468, 0.8085, 0.8126], ["O", 0.68, 0.4499, 0.6147], ["La", 0.0352, 0.2738, 0.6955], ["Sr", 0.5998, 0.1122, 0.9452], ["Sr", 0.6226, 0.2687, 0.7547], ["O", 0.3054, 0.1074, 0.6687], ["La", 0.4703, 0.9291, 0.8854], ["O", 0.153, 1.0, 0.6122], ["O", 0.0384, 0.4901, 0.9654], ["Sr", 0.9571, 0.557, 0.7655], ["La", 0.6414, 0.9312, 0.7288], ["O", 0.791, 0.4805, 0.7306], ["Sr", 0.8333, 0.9095, 0.9421], ["O", 0.0803, 0.6407, 0.84], ["Sr", 0.0608, 0.0044, 0.6516], ["Sr", 0.7298, 0.8558, 0.5821], ["O", 0.0412, 0.2205, 0.6491], ["Sr", 0.5234, 0.4416, 0.5801], ["O", 0.8282, 0.1898, 0.8414], ["O", 0.8313, 0.3146, 0.7834], ["O", 0.5829, 0.0317, 0.7615], ["La", 0.3052, 0.4636, 0.883], ["Sr", 0.6424, 0.5654, 0.7209], ["O", 0.38, 0.0626, 0.8768], ["O", 0.0331, 0.5128, 0.6068], ["Sr", 0.597, 0.299, 0.8835], ["La", 0.5692, 0.8962, 0.6448], ["La", 0.1656, 0.1915, 0.5911], ["O", 0.7584, 0.8014, 0.7353], ["O", 0.1293, 0.2879, 0.8623], ["La", 0.0866, 0.6263, 0.8829], ["N", 0.3228, 0.301, 0.9112], ["O", 0.1257, 0.1323, 0.7178], ["O", 0.6669, 0.1269, 0.9013], ["Sr", 0.2634, 0.6178, 0.5844], ["La", 0.3605, 0.2866, 0.7024], ["N", 0.3266, 0.4216, 0.9702], ["Sr", 0.8996, 0.3164, 0.6358], ["O", 0.3295, 0.1812, 0.5649], ["La", 0.6553, 0.2098, 0.691], ["O", 0.2343, 0.8232, 0.5637], ["O", 0.6968, 0.3559, 0.9615], ["N", 0.3617, 0.7334, 0.6297], ["O", 0.9679, 0.7526, 0.6618], ["Sr", 0.4866, 0.3713, 0.9474], ["La", 0.2134, 0.955, 0.9376], ["Sr", 0.4473, 0.0552, 0.578], ["O", 0.297, 0.4424, 0.6874], ["O", 0.5928, 0.3432, 0.8419], ["La", 0.5695, 0.4592, 0.8078], ["O", 0.9783, 0.9986, 0.5653], ["La", 0.3143, 0.9438, 0.6931], ["O", 0.6419, 0.1542, 0.6457], ["Sr", 0.2631, 0.62, 0.7072], ["Sr", 0.1601, 0.0935, 0.8788], ["N", 0.4227, 0.9088, 0.8131], ["Sr", 0.0419, 0.8343, 0.5809], ["Sr", 0.9365, 0.5801, 0.6946], ["O", 0.1389, 0.7704, 0.7156], ["O", 0.8169, 0.692, 0.9632], ["N", 0.8014, 0.6061, 0.7975], ["Sr", 0.1225, 0.6888, 0.6384], ["O", 0.4745, 0.6123, 0.8023], ["N", 0.1414, 0.4635, 0.9098], ["Sr", 0.8521, 0.4284, 0.8301], ["O", 0.7229, 0.8322, 0.6273], ["O", 0.5157, 0.9288, 0.6883], ["La", 0.3111, 0.6782, 0.8234], ["O", 0.0431, 0.7528, 0.9153], ["Sr", 0.8326, 0.4639, 0.582], ["La", 0.9056, 0.2366, 0.8831], ["O", 0.9696, 0.0903, 0.9106], ["N", 0.674, 0.988, 0.9747], ["O", 0.0418, 0.4804, 0.669], ["N", 0.8361, 0.0279, 0.7875], ["O", 0.4684, 0.2359, 0.7898], ["N", 0.6468, 0.0015, 0.5549], ["La", 0.1368, 0.2741, 0.9372], ["O", 0.3377, 0.6945, 0.8706], ["Sr", 0.0338, 0.1656, 0.8212], ["N", 0.4926, 0.6569, 0.5536]]}, "structure_after_r2scan": {"lattice_angstrom": [[9.567, 5.524, 0.0], [-9.567, 5.524, 0.0], [0.0, 0.0, 53.108]], "sites_fractional": [["Ga", 0.997, 0.4934, 0.5221], ["Ga", 0.19, 0.8331, 0.5293], ["Ga", 0.9932, 0.0032, 0.5298], ["Ga", 0.166, 0.3355, 0.5308], ["Ga", 0.3518, 0.6618, 0.528], ["Ga", 0.3285, 0.1696, 0.5313], ["Ga", 0.5009, 0.5267, 0.5266], ["Ga", 0.6436, 0.8305, 0.5303], ["Ga", 0.5193, 0.001, 0.5266], ["Ga", 0.6546, 0.3278, 0.5291], ["Ga", 0.8333, 0.6755, 0.53], ["Ga", 0.8024, 0.1385, 0.5309], ["N", 0.1716, 0.6584, 0.5172], ["N", 0.3461, 0.0088, 0.5179], ["N", 0.1628, 0.1669, 0.5176], ["N", 0.3228, 0.4908, 0.5137], ["N", 0.4906, 0.8304, 0.5127], ["N", 0.4945, 0.3439, 0.5183], ["N", 0.676, 0.6771, 0.515], ["N", 0.8267, 0.9917, 0.5159], ["N", 0.6678, 0.1766, 0.514], ["N", 0.8308, 0.5018, 0.5185], ["N", 0.0134, 0.8373, 0.5194], ["N", 0.9877, 0.3195, 0.519], ["Ga", 0.17, 0.6677, 0.4793], ["Ga", 0.3364, 0.0027, 0.4804], ["Ga", 0.1664, 0.1669, 0.4806], ["Ga", 0.3316, 0.4985, 0.4784], ["Ga", 0.5, 0.8331, 0.4777], ["Ga", 0.4981, 0.3347, 0.4807], ["Ga", 0.6683, 0.669, 0.4792], ["Ga", 0.8321, 0.9982, 0.4799], ["Ga", 0.6677, 0.1681, 0.4786], ["Ga", 0.8303, 0.5002, 0.4797], ["Ga", 0.002, 0.8347, 0.4811], ["Ga", 0.9983, 0.3277, 0.4802], ["N", 0.0, 0.5, 0.4674], ["N", 0.1667, 0.8333, 0.4674], ["N", 0.0, 0.0, 0.4674], ["N", 0.1667, 0.3333, 0.4674], ["N", 0.3333, 0.6667, 0.4674], ["N", 0.3333, 0.1667, 0.4674], ["N", 0.5, 0.5, 0.4674], ["N", 0.6667, 0.8333, 0.4674], ["N", 0.5, 0.0, 0.4674], ["N", 0.6667, 0.3333, 0.4674], ["N", 0.8333, 0.6667, 0.4674], ["N", 0.8333, 0.1667, 0.4674], ["Ga", 0.0, 0.5, 0.4305], ["Ga", 0.1667, 0.8333, 0.4305], ["Ga", 0.0, 0.0, 0.4305], ["Ga", 0.1667, 0.3333, 0.4305], ["Ga", 0.3333, 0.6667, 0.4305], ["Ga", 0.3333, 0.1667, 0.4305], ["Ga", 0.5, 0.5, 0.4305], ["Ga", 0.6667, 0.8333, 0.4305], ["Ga", 0.5, 0.0, 0.4305], ["Ga", 0.6667, 0.3333, 0.4305], ["Ga", 0.8333, 0.6667, 0.4305], ["Ga", 0.8333, 0.1667, 0.4305], ["N", 0.1667, 0.6667, 0.4185], ["N", 0.3333, 1.0, 0.4185], ["N", 0.1667, 0.1667, 0.4185], ["N", 0.3333, 0.5, 0.4185], ["N", 0.5, 0.8333, 0.4185], ["N", 0.5, 0.3333, 0.4185], ["N", 0.6667, 0.6667, 0.4185], ["N", 0.8333, 1.0, 0.4185], ["N", 0.6667, 0.1667, 0.4185], ["N", 0.8333, 0.5, 0.4185], ["N", 0.0, 0.8333, 0.4185], ["N", 1.0, 0.3333, 0.4185], ["Ga", 0.1667, 0.6667, 0.3816], ["Ga", 0.3333, 1.0, 0.3816], ["Ga", 0.1667, 0.1667, 0.3816], ["Ga", 0.3333, 0.5, 0.3816], ["Ga", 0.5, 0.8333, 0.3816], ["Ga", 0.5, 0.3333, 0.3816], ["Ga", 0.6667, 0.6667, 0.3816], ["Ga", 0.8333, 1.0, 0.3816], ["Ga", 0.6667, 0.1667, 0.3816], ["Ga", 0.8333, 0.5, 0.3816], ["Ga", 0.0, 0.8333, 0.3816], ["Ga", 1.0, 0.3333, 0.3816], ["N", 0.0, 0.5, 0.3696], ["N", 0.1667, 0.8333, 0.3696], ["N", 0.0, 0.0, 0.3696], ["N", 0.1667, 0.3333, 0.3696], ["N", 0.3333, 0.6667, 0.3696], ["N", 0.3333, 0.1667, 0.3696], ["N", 0.5, 0.5, 0.3696], ["N", 0.6667, 0.8333, 0.3696], ["N", 0.5, 0.0, 0.3696], ["N", 0.6667, 0.3333, 0.3696], ["N", 0.8333, 0.6667, 0.3696], ["N", 0.8333, 0.1667, 0.3696], ["Ga", 0.0, 0.5, 0.3327], ["Ga", 0.1667, 0.8333, 0.3327], ["Ga", 0.0, 0.0, 0.3327], ["Ga", 0.1667, 0.3333, 0.3327], ["Ga", 0.3333, 0.6667, 0.3327], ["Ga", 0.3333, 0.1667, 0.3327], ["Ga", 0.5, 0.5, 0.3327], ["Ga", 0.6667, 0.8333, 0.3327], ["Ga", 0.5, 0.0, 0.3327], ["Ga", 0.6667, 0.3333, 0.3327], ["Ga", 0.8333, 0.6667, 0.3327], ["Ga", 0.8333, 0.1667, 0.3327], ["N", 0.1667, 0.6667, 0.3206], ["N", 0.3333, 1.0, 0.3206], ["N", 0.1667, 0.1667, 0.3206], ["N", 0.3333, 0.5, 0.3206], ["N", 0.5, 0.8333, 0.3206], ["N", 0.5, 0.3333, 0.3206], ["N", 0.6667, 0.6667, 0.3206], ["N", 0.8333, 1.0, 0.3206], ["N", 0.6667, 0.1667, 0.3206], ["N", 0.8333, 0.5, 0.3206], ["N", 0.0, 0.8333, 0.3206], ["N", 1.0, 0.3333, 0.3206], ["H", 0.3333, 1.0, 0.3014], ["H", 0.1667, 0.1667, 0.3014], ["H", 0.3333, 0.5, 0.3014], ["H", 0.5, 0.8333, 0.3014], ["H", 0.6667, 0.6667, 0.3014], ["H", 0.6667, 0.1667, 0.3014], ["H", 0.8333, 0.5, 0.3014], ["H", 0.0, 0.8333, 0.3014], ["H", 1.0, 0.3333, 0.3014], ["Ga", 0.0002, 0.491, 0.9986], ["Ga", 0.1656, 0.8268, 0.9993], ["Ga", 0.0126, 0.0064, 0.998], ["Ga", 0.1867, 0.3423, 0.9992], ["Ga", 0.3305, 0.6625, 0.0103], ["Ga", 0.3432, 0.162, 0.9977], ["Ga", 0.4751, 0.4966, 0.9992], ["Ga", 0.6683, 0.8499, 0.9992], ["Ga", 0.5169, 0.9982, 0.0009], ["Ga", 0.6719, 0.3412, 0.9971], ["Ga", 0.8269, 0.6703, 0.997], ["Ga", 0.8172, 0.145, 0.9991], ["N", 0.1614, 0.6601, 0.0128], ["N", 0.3398, 0.9935, 0.0108], ["N", 0.1794, 0.1691, 0.0111], ["N", 0.3286, 0.4997, 0.0178], ["N", 0.4973, 0.8284, 0.0146], ["N", 0.5031, 0.3389, 0.01], ["N", 0.6562, 0.6686, 0.0091], ["N", 0.845, 0.998, 0.0128], ["N", 0.6696, 0.1767, 0.0125], ["N", 0.8375, 0.5058, 0.0102], ["N", 0.0002, 0.8327, 0.0106], ["N", 0.9992, 0.3207, 0.0093], ["Ga", 0.1628, 0.666, 0.0499], ["Ga", 0.3342, 0.9996, 0.048], ["Ga", 0.1683, 0.1665, 0.0479], ["Ga", 0.3331, 0.4977, 0.0524], ["Ga", 0.5021, 0.835, 0.0509], ["Ga", 0.5006, 0.3336, 0.0475], ["Ga", 0.665, 0.667, 0.0473], ["Ga", 0.8361, 0.0003, 0.0489], ["Ga", 0.6679, 0.1696, 0.0489], ["Ga", 0.8332, 0.5009, 0.0475], ["Ga", 0.9989, 0.8335, 0.0477], ["Ga", 0.0001, 0.3307, 0.0474], ["N", 0.0, 0.5, 0.061], ["N", 0.1667, 0.8333, 0.061], ["N", 0.0, 0.0, 0.061], ["N", 0.1667, 0.3333, 0.061], ["N", 0.3333, 0.6667, 0.061], ["N", 0.3333, 0.1667, 0.061], ["N", 0.5, 0.5, 0.061], ["N", 0.6667, 0.8333, 0.061], ["N", 0.5, 0.0, 0.061], ["N", 0.6667, 0.3333, 0.061], ["N", 0.8333, 0.6667, 0.061], ["N", 0.8333, 0.1667, 0.061], ["Ga", 0.0, 0.5, 0.0978], ["Ga", 0.1667, 0.8333, 0.0978], ["Ga", 0.0, 0.0, 0.0978], ["Ga", 0.1667, 0.3333, 0.0978], ["Ga", 0.3333, 0.6667, 0.0978], ["Ga", 0.3333, 0.1667, 0.0978], ["Ga", 0.5, 0.5, 0.0978], ["Ga", 0.6667, 0.8333, 0.0978], ["Ga", 0.5, 0.0, 0.0978], ["Ga", 0.6667, 0.3333, 0.0978], ["Ga", 0.8333, 0.6667, 0.0978], ["Ga", 0.8333, 0.1667, 0.0978], ["N", 0.1667, 0.6667, 0.1099], ["N", 0.3333, 1.0, 0.1099], ["N", 0.1667, 0.1667, 0.1099], ["N", 0.3333, 0.5, 0.1099], ["N", 0.5, 0.8333, 0.1099], ["N", 0.5, 0.3333, 0.1099], ["N", 0.6667, 0.6667, 0.1099], ["N", 0.8333, 1.0, 0.1099], ["N", 0.6667, 0.1667, 0.1099], ["N", 0.8333, 0.5, 0.1099], ["N", 0.0, 0.8333, 0.1099], ["N", 1.0, 0.3333, 0.1099], ["Ga", 0.1667, 0.6667, 0.1467], ["Ga", 0.3333, 1.0, 0.1467], ["Ga", 0.1667, 0.1667, 0.1467], ["Ga", 0.3333, 0.5, 0.1467], ["Ga", 0.5, 0.8333, 0.1467], ["Ga", 0.5, 0.3333, 0.1467], ["Ga", 0.6667, 0.6667, 0.1467], ["Ga", 0.8333, 1.0, 0.1467], ["Ga", 0.6667, 0.1667, 0.1467], ["Ga", 0.8333, 0.5, 0.1467], ["Ga", 0.0, 0.8333, 0.1467], ["Ga", 1.0, 0.3333, 0.1467], ["N", 0.0, 0.5, 0.1588], ["N", 0.1667, 0.8333, 0.1588], ["N", 0.0, 0.0, 0.1588], ["N", 0.1667, 0.3333, 0.1588], ["N", 0.3333, 0.6667, 0.1588], ["N", 0.3333, 0.1667, 0.1588], ["N", 0.5, 0.5, 0.1588], ["N", 0.6667, 0.8333, 0.1588], ["N", 0.5, 0.0, 0.1588], ["N", 0.6667, 0.3333, 0.1588], ["N", 0.8333, 0.6667, 0.1588], ["N", 0.8333, 0.1667, 0.1588], ["Ga", 0.0, 0.5, 0.1956], ["Ga", 0.1667, 0.8333, 0.1956], ["Ga", 0.0, 0.0, 0.1956], ["Ga", 0.1667, 0.3333, 0.1956], ["Ga", 0.3333, 0.6667, 0.1956], ["Ga", 0.3333, 0.1667, 0.1956], ["Ga", 0.5, 0.5, 0.1956], ["Ga", 0.6667, 0.8333, 0.1956], ["Ga", 0.5, 0.0, 0.1956], ["Ga", 0.6667, 0.3333, 0.1956], ["Ga", 0.8333, 0.6667, 0.1956], ["Ga", 0.8333, 0.1667, 0.1956], ["N", 0.1667, 0.6667, 0.2077], ["N", 0.3333, 1.0, 0.2077], ["N", 0.1667, 0.1667, 0.2077], ["N", 0.3333, 0.5, 0.2077], ["N", 0.5, 0.8333, 0.2077], ["N", 0.5, 0.3333, 0.2077], ["N", 0.6667, 0.6667, 0.2077], ["N", 0.8333, 1.0, 0.2077], ["N", 0.6667, 0.1667, 0.2077], ["N", 0.8333, 0.5, 0.2077], ["N", 0.0, 0.8333, 0.2077], ["N", 1.0, 0.3333, 0.2077], ["H", 0.3333, 1.0, 0.2269], ["H", 0.1667, 0.1667, 0.2269], ["H", 0.3333, 0.5, 0.2269], ["H", 0.5, 0.8333, 0.2269], ["H", 0.6667, 0.6667, 0.2269], ["H", 0.6667, 0.1667, 0.2269], ["H", 0.8333, 0.5, 0.2269], ["H", 0.0, 0.8333, 0.2269], ["H", 1.0, 0.3333, 0.2269], ["O", 0.3957, 0.7545, 0.7425], ["O", 0.1138, 0.9266, 0.771], ["O", 0.6231, 0.2961, 0.5631], ["Sr", 0.2587, 0.6571, 0.9462], ["Sr", 0.2344, 0.461, 0.6443], ["O", 0.4194, 0.1308, 0.7176], ["O", 0.8399, 0.4599, 0.8928], ["La", 0.4664, 0.2719, 0.6397], ["N", 0.7755, 0.1826, 0.7124], ["O", 0.1029, 0.0413, 0.8358], ["O", 0.0373, 0.0298, 0.9633], ["O", 0.1663, 0.6632, 0.7853], ["Sr", 0.7132, 0.6298, 0.6471], ["O", 0.3361, 0.3538, 0.6165], ["O", 0.3773, 0.1437, 0.9637], ["O", 0.0695, 0.4482, 0.7313], ["Sr", 0.2764, 0.5277, 0.7657], ["N", 0.5711, 0.4012, 0.6761], ["O", 0.8196, 0.6817, 0.565], ["Sr", 0.6812, 0.7931, 0.7835], ["O", 0.1621, 0.7959, 0.9654], ["Sr", 0.3489, 0.116, 0.8298], ["La", 0.6401, 0.0987, 0.8062], ["O", 0.1098, 0.2985, 0.7829], ["O", 0.4122, 0.4041, 0.7428], ["Sr", 0.2291, 0.1872, 0.766], ["La", 0.9058, 0.235, 0.7619], ["O", 0.368, 0.8926, 0.924], ["O", 0.1915, 0.376, 0.5647], ["La", 0.8908, 0.5461, 0.9405], ["La", 0.3068, 0.8847, 0.7686], ["Sr", 0.9769, 0.8974, 0.7337], ["Sr", 0.0152, 0.8237, 0.8138], ["O", 0.6477, 0.4554, 0.6147], ["La", 0.013, 0.2936, 0.6995], ["Sr", 0.5868, 0.1057, 0.9439], ["Sr", 0.5864, 0.2852, 0.7542], ["O", 0.2692, 0.1164, 0.6687], ["La", 0.4485, 0.9451, 0.8826], ["O", 0.1041, 0.9862, 0.6143], ["O", 0.0256, 0.4892, 0.9645], ["Sr", 0.9262, 0.5779, 0.767], ["La", 0.6086, 0.9451, 0.7303], ["O", 0.765, 0.513, 0.7331], ["Sr", 0.8559, 0.8864, 0.9362], ["O", 0.0406, 0.6492, 0.8423], ["Sr", 0.0132, 0.9976, 0.6524], ["Sr", 0.7261, 0.8462, 0.5842], ["O", 0.0276, 0.2188, 0.6346], ["Sr", 0.4761, 0.4196, 0.5798], ["O", 0.802, 0.2208, 0.8443], ["O", 0.7982, 0.3333, 0.7847], ["O", 0.5527, 0.0492, 0.7628], ["La", 0.279, 0.4799, 0.8829], ["Sr", 0.6113, 0.5851, 0.7217], ["O", 0.3481, 0.073, 0.8783], ["O", 0.0126, 0.5152, 0.6065], ["Sr", 0.5699, 0.3096, 0.8844], ["La", 0.5382, 0.8904, 0.646], ["La", 0.1263, 0.1898, 0.5955], ["O", 0.7283, 0.8207, 0.7369], ["O", 0.1008, 0.3013, 0.8636], ["La", 0.0648, 0.6536, 0.8838], ["N", 0.3054, 0.3212, 0.9118], ["O", 0.0978, 0.141, 0.7189], ["O", 0.6438, 0.1378, 0.9004], ["Sr", 0.2494, 0.6202, 0.5853], ["La", 0.3354, 0.2943, 0.7026], ["N", 0.3234, 0.43, 0.9708], ["Sr", 0.8732, 0.3085, 0.6339], ["O", 0.3121, 0.1579, 0.5663], ["La", 0.6143, 0.2012, 0.6889], ["O", 0.2432, 0.8247, 0.5628], ["O", 0.6883, 0.3494, 0.9617], ["N", 0.3345, 0.7294, 0.6295], ["O", 0.9477, 0.7502, 0.6658], ["Sr", 0.4762, 0.378, 0.9468], ["La", 0.2084, 0.9647, 0.937], ["Sr", 0.4594, 0.0592, 0.5791], ["O", 0.2697, 0.4514, 0.6881], ["O", 0.5674, 0.3546, 0.8426], ["La", 0.5367, 0.4708, 0.8085], ["O", 0.9681, 0.009, 0.5645], ["La", 0.2697, 0.9458, 0.693], ["O", 0.6057, 0.1428, 0.6429], ["Sr", 0.2571, 0.6435, 0.7072], ["Sr", 0.134, 0.1073, 0.8797], ["N", 0.3888, 0.921, 0.8148], ["Sr", 0.0602, 0.8632, 0.5778], ["Sr", 0.9155, 0.5702, 0.6981], ["O", 0.1145, 0.7747, 0.7181], ["O", 0.8041, 0.6701, 0.9623], ["N", 0.7688, 0.6232, 0.7995], ["Sr", 0.0922, 0.6853, 0.6389], ["O", 0.4394, 0.6213, 0.8034], ["N", 0.1202, 0.4795, 0.9104], ["Sr", 0.82, 0.4454, 0.8288], ["O", 0.7064, 0.8357, 0.6308], ["O", 0.4665, 0.9123, 0.6889], ["La", 0.2807, 0.6911, 0.8238], ["O", 0.0084, 0.785, 0.9159], ["Sr", 0.8115, 0.4815, 0.5839], ["La", 0.8841, 0.2593, 0.8852], ["O", 0.9563, 0.106, 0.9111], ["N", 0.6633, 0.9904, 0.9756], ["O", 0.012, 0.4671, 0.6679], ["N", 0.7982, 0.0458, 0.7906], ["O", 0.4345, 0.2448, 0.7903], ["N", 0.6486, 0.0017, 0.5544], ["La", 0.1194, 0.2862, 0.9375], ["O", 0.3062, 0.7079, 0.8707], ["Sr", 0.9993, 0.1816, 0.8227], ["N", 0.493, 0.6579, 0.5536]]}, "definitions": "The barrier for holes is the channel's valence edge less the insulator's, and that for electrons is the insulator's conduction edge less the channel's. By our own rule, the glass's valence edge passes over one filled level for every 20 anions, which in oxides usually puts it 0.2 to 0.7 eV under the highest, and with nitrogen can put it further. Its conduction edge passes over up to as many empty levels that are spread over fewer than ten atoms.", "run_times": ["r²SCAN and HSE06 on the channel's crystal (4 atoms): 11 s on 16 vCPUs (Intel Xeon).", "melt, quench and vibrations of the glass with PET-MAD, 6 runs (94 atoms): 2,348 to 2,632 s each on 4 vCPUs (AMD EPYC).", "r²SCAN relaxation of the glass in the DFT code, 6 runs (94 atoms): 159 to 2,312 s each on 16 vCPUs (AMD EPYC, Intel Xeon).", "levels of the glass in the DFT code, once with HSE06 and twice with dielectric-dependent PBE0, 6 runs (94 atoms): 285 to 1,768 s each on 16 vCPUs (AMD EPYC, Intel Xeon).", "melt and quench of the insulator on the channel with PET-MAD, 10 runs (281 atoms): 845 to 4,415 s each on 16 vCPUs (AMD EPYC, Intel Xeon).", "r²SCAN relaxation of the stack in the DFT code, 10 runs (371 atoms): 680 to 1,372 s each on 16 vCPUs (AMD EPYC, Intel Xeon)."]}